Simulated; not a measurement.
{"series": "Films of ScCu2Si2 (ThCr2Si2 type) with diffuse faces", "what_changes": "the face and the current's direction", "about": "These values are gathered from the members' own records, and the series may have further members that aren't given here. A pair of members is compared in the methods that have both. The methods disagree on it if two put it in opposite orders, each by more than any stated margin, and it's otherwise too close to tell if one is within that margin. Signs are counted likewise. A percentage is null where the mean size is within the margin. Agreement between methods doesn't show that they're right.", "quantities": [{"quantity": "the resistivity at 10 nm and 295 K, in µΩ cm", "methods_and_checks": ["Plane-wave PAW DFT, on perfect crystals, each at its functional's own 0 K lattice. Each film or square line is a flawless single crystal at 295 K, with the bulk's bands, and with walls that are assumed to scatter every electron diffusely. Grain boundaries, liners, surface states and confinement are left out, so the narrowest widths only show that model's limit. It's solved in the relaxation-time approximation, in which each state takes the transport time of the nearest patch of the Fermi surface in the bulk's full Boltzmann solution for scattering by phonons. A mean is over 192 evenly spread orientations, as for long grains in series. This model passed its lab check on elemental metals' films. With diffuse faces the main method differed from 16 measured rises in resistivity of thin single-crystal films, of 6 elemental metals and nearly all from one laboratory, by 39% on average (12 too low), where our limit for passing is 50%, and gave about half of the one magnet's. It differed from 12 less certain values by a factor of 1.5 on average. An earlier study of this model missed a stricter limit on more films. Lines are unchecked. No compound has a firm check. The indices count a conventional cell whose a, b and c are 3.80, 3.80 and 10.02 Å."], "members": [{"member": "(001), with the current along [100]", "r²SCAN": 14.7, "PBEsol": 14.5, "RPBE": 15.7}, {"member": "(001), with the current at right angles to [100]", "r²SCAN": 14.7, "PBEsol": 14.5, "RPBE": 15.7}, {"member": "(100), with the current along [010]", "r²SCAN": 20.2, "PBEsol": 19.8, "RPBE": 21.4}, {"member": "(100), with the current at right angles to [010]", "r²SCAN": 19.5, "PBEsol": 18.3, "RPBE": 21.3}, {"member": "(110), with the current along [1-10]", "r²SCAN": 16.4, "PBEsol": 16.1, "RPBE": 18.0}, {"member": "(110), with the current at right angles to [1-10]", "r²SCAN": 19.7, "PBEsol": 18.5, "RPBE": 21.6}, {"member": "(101), with the current along [010]", "r²SCAN": 20.4, "PBEsol": 20.0, "RPBE": 21.6}, {"member": "(101), with the current at right angles to [010]", "r²SCAN": 19.1, "PBEsol": 18.3, "RPBE": 20.9}, {"member": "(111), with the current along [1-10]", "r²SCAN": 16.3, "PBEsol": 16.0, "RPBE": 17.9}, {"member": "(111), with the current at right angles to [1-10]", "r²SCAN": 19.1, "PBEsol": 18.1, "RPBE": 20.9}], "agreement": {"margin": 0.2, "all methods": {"on_each_member's_sign": {"agree": 10, "disagree": 0}, "on_each_pair's_order": {"agree": 34, "disagree": 0, "too_close_to_tell": 11}}, "PBEsol against r²SCAN": {"on_each_member's_sign": {"agree": 10, "disagree": 0}, "on_each_pair's_order": {"agree": 37, "disagree": 0, "too_close_to_tell": 8}, "mean_difference": -0.6, "mean_absolute_difference_as_percent_of_the_mean_size": 3.3, "mean_absolute_difference_in_changes_between_members_as_percent_of_their_mean_size": 18.1}, "RPBE against r²SCAN": {"on_each_member's_sign": {"agree": 10, "disagree": 0}, "on_each_pair's_order": {"agree": 37, "disagree": 0, "too_close_to_tell": 8}, "mean_difference": 1.49, "mean_absolute_difference_as_percent_of_the_mean_size": 8.3, "mean_absolute_difference_in_changes_between_members_as_percent_of_their_mean_size": 15.9}}}]}